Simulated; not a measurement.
{"material": "amorphous Hf₀.₈Mg₀.₂O₁.₃₁N₀.₃₃ on GaN", "family": "amorphous insulators on GaN and silicon carbide", "design": {"channel": "GaN", "host": "Hf", "guest": "Mg", "share": 0.2, "nitrogen": 0.2}, "what": "one cell of amorphous Hf₀.₈Mg₀.₂O₁.₃₁N₀.₃₃", "formula": "Hf32Mg8N14O51", "method": "Quenched from the melt with the learned potential PET-MAD, which also gave the vibrations, and relaxed with its cell in r²SCAN (our DFT code). The gap with vibrations is from one snapshot, so its difference from the gap at rest is noisy. A gap is at Γ. It passes over one filled level for every 20 anions, and up to as many empty ones that are spread over fewer than ten atoms. The optical permittivity is from r²SCAN in VASP.", "check_against_measurements": {"summary": "Barriers for holes were compared with 18 photoemission values from three groups, mostly of simple oxides on GaN. A change of insulator within one group's values was 0.63 eV off, against 1.03 eV for predicting no change, but among the metal oxides alone it was hardly better than predicting no change. Barriers for electrons failed the same check (1.6 eV off, no better than no change), and oxynitrides, the interface's own dipole and the other properties are unchecked.", "properties": {"barrier for holes": {"bar": "missed, with an error in a change of 0.63 eV, where 0.5 was allowed and predicting no change gives 1.03", "least_change_taken_as_resolved": "0.65 eV"}}, "failed": {"barrier for electrons": "an error in a change of 1.63 eV, against a bar of 0.50 and 1.60 for predicting no change"}}, "known_limit": "Against 12 measured cases on GaN and SiC, ten of this method's conduction edges were within about 0.8 eV, as often high as low. MgO's was about 3 eV too low, and that of an oxide of Al and Ti 1.5 eV too high. So a change in the barrier for electrons between insulators was no better than predicting none.", "caveats": ["By our own rule, a cell is partly crystallised if its cations' strongest Bragg peak is over half a perfect crystal's. Glassy ones have 0.15 to 0.4 of it, and some lie between.", "The hybrid's gaps of these glasses can miss those of real films by about 2 eV either way. Silica's is 9.9 eV against a measured 8.9 (Afanas'ev and Stesmans, 2000), and MgO's barriers on GaN are 2.3 eV for holes and 0.1 for electrons, against a measured 1.2 and 2.8 (Supardan and colleagues, 2019)."], "quench_ps": 13.8, "partly_crystallised": false, "density_g_cm3": 8.354, "optical_permittivity_zz": 4.438, "gap_ev": {"r2scan": 3.573, "hse06": 4.416, "dielectric_dependent_pbe0": 4.958, "dielectric_dependent_pbe0_with_vibrations": 4.766}, "cations": {"Hf": {"anions_around": 5.906, "median_bond_angstrom": 2.112}, "Mg": {"anions_around": 5.0, "median_bond_angstrom": 2.041}}, "largest_force_left_ev_angstrom": 0.044, "structure_from_learned_potential": {"lattice_angstrom": [[11.14, 0.0, 0.0], [0.0, 11.14, 0.0], [0.0, 0.0, 11.14]], "sites_fractional": [["O", 0.211, 0.4029, 0.2013], ["O", 0.5829, 0.2568, 0.8466], ["O", 0.8838, 0.3001, 0.4592], ["O", 0.4927, 0.581, 0.9738], ["O", 0.1505, 0.188, 0.3639], ["O", 0.7263, 0.6111, 0.0819], ["Hf", 0.5553, 0.0727, 0.7974], ["Hf", 0.7278, 0.2848, 0.5673], ["Hf", 0.388, 0.5799, 0.8037], ["Hf", 0.3069, 0.0228, 0.6606], ["Hf", 0.45, 0.5148, 0.5073], ["Hf", 0.2899, 0.0501, 0.3533], ["Hf", 0.0659, 0.3775, 0.0901], ["N", 0.3376, 0.3597, 0.5516], ["O", 0.7299, 0.7827, 0.881], ["O", 0.8474, 0.1505, 0.9143], ["Hf", 0.2884, 0.7636, 0.5494], ["N", 0.9445, 0.3357, 0.2244], ["O", 0.7125, 0.2557, 0.1113], ["Hf", 0.8507, 0.6819, 0.205], ["O", 0.1503, 0.9431, 0.2758], ["O", 0.5924, 0.1764, 0.6331], ["Mg", 0.762, 0.093, 0.0631], ["Hf", 0.0544, 0.8718, 0.418], ["O", 0.1179, 0.4534, 0.4282], ["O", 0.8769, 0.0997, 0.2111], ["N", 0.3824, 0.4011, 0.8364], ["O", 0.9303, 0.8163, 0.2953], ["O", 0.6769, 0.9471, 0.4401], ["Mg", 0.2927, 0.2417, 0.1352], ["Mg", 0.7125, 0.5788, 0.4868], ["Hf", 0.2631, 0.3411, 0.385], ["O", 0.0467, 0.541, 0.6905], ["Hf", 0.4561, 0.3033, 0.6879], ["O", 0.5962, 0.0299, 0.9642], ["O", 0.2407, 0.8446, 0.7035], ["N", 0.1671, 0.7151, 0.4217], ["O", 0.3865, 0.2258, 0.3088], ["Hf", 0.1895, 0.5995, 0.2882], ["O", 0.1628, 0.2517, 0.0155], ["O", 0.5508, 0.659, 0.7656], ["N", 0.3766, 0.8841, 0.0361], ["Mg", 0.2323, 0.2533, 0.8505], ["Hf", 0.3852, 0.7109, 0.063], ["O", 0.3889, 0.0825, 0.5095], ["Mg", 0.1819, 0.4895, 0.5928], ["O", 0.74, 0.7461, 0.5996], ["Hf", 0.1056, 0.6815, 0.9736], ["N", 0.3322, 0.6005, 0.6264], ["O", 0.4363, 0.9496, 0.2956], ["Hf", 0.9453, 0.1525, 0.7686], ["O", 0.8403, 0.3227, 0.7355], ["O", 0.9405, 0.7131, 0.0476], ["Hf", 0.5754, 0.8109, 0.6675], ["N", 0.9777, 0.8337, 0.5953], ["O", 0.451, 0.9323, 0.7411], ["O", 0.6466, 0.2261, 0.405], ["N", 0.211, 0.7136, 0.1337], ["N", 0.3725, 0.1561, 0.7639], ["O", 0.0691, 0.2936, 0.7857], ["Hf", 0.2065, 0.9138, 0.1035], ["N", 0.4621, 0.2186, 0.0771], ["O", 0.5656, 0.6231, 0.4096], ["O", 0.2894, 0.0687, 0.1564], ["O", 0.0969, 0.8855, 0.9604], ["O", 0.8214, 0.5671, 0.7928], ["Hf", 0.8199, 0.9486, 0.5772], ["Hf", 0.5735, 0.2466, 0.2356], ["Hf", 0.476, 0.0283, 0.1028], ["Hf", 0.5424, 0.8114, 0.3554], ["N", 0.6005, 0.4249, 0.5825], ["O", 0.8362, 0.1227, 0.628], ["Hf", 0.8746, 0.8538, 0.9452], ["Mg", 0.5618, 0.0842, 0.4776], ["O", 0.124, 0.0621, 0.7289], ["Hf", 0.9069, 0.6667, 0.6586], ["O", 0.6769, 0.4339, 0.9516], ["Hf", 0.7971, 0.9541, 0.2845], ["O", 0.8997, 0.3953, 0.9879], ["O", 0.6266, 0.0594, 0.2086], ["O", 0.476, 0.709, 0.2149], ["Hf", 0.7769, 0.4191, 0.1259], ["Mg", 0.7517, 0.2919, 0.8882], ["O", 0.7041, 0.7819, 0.2709], ["Hf", 0.5086, 0.3661, 0.977], ["N", 0.9164, 0.0124, 0.4257], ["O", 0.21, 0.95, 0.4978], ["O", 0.8121, 0.9206, 0.0924], ["O", 0.0145, 0.5757, 0.2376], ["O", 0.9982, 0.734, 0.8231], ["O", 0.6718, 0.9613, 0.6966], ["Hf", 0.9636, 0.18, 0.3415], ["O", 0.8812, 0.5589, 0.5187], ["O", 0.3445, 0.5109, 0.3563], ["O", 0.0903, 0.5055, 0.9529], ["Hf", 0.0725, 0.8872, 0.7491], ["Hf", 0.936, 0.4581, 0.3685], ["Hf", 0.9663, 0.4397, 0.815], ["N", 0.4625, 0.8113, 0.5226], ["N", 0.7815, 0.5268, 0.2914], ["O", 0.9117, 0.9635, 0.7968], ["Mg", 0.6006, 0.5835, 0.2354], ["O", 0.5753, 0.4206, 0.1755], ["O", 0.2756, 0.6734, 0.9014], ["Hf", 0.6775, 0.6135, 0.9025]]}, "structure_after_r2scan": {"lattice_angstrom": [[10.772, 0.309, -0.214], [0.309, 11.571, 0.145], [-0.214, 0.145, 11.047]], "sites_fractional": [["O", 0.2107, 0.3947, 0.2011], ["O", 0.5883, 0.2489, 0.8503], ["O", 0.8822, 0.3081, 0.4582], ["O", 0.5065, 0.6211, 0.9593], ["O", 0.1497, 0.1899, 0.3623], ["O", 0.769, 0.5975, 0.0547], ["Hf", 0.5595, 0.0766, 0.7961], ["Hf", 0.7281, 0.282, 0.5675], ["Hf", 0.3925, 0.5806, 0.8076], ["Hf", 0.3081, 0.0213, 0.663], ["Hf", 0.4455, 0.5133, 0.5134], ["Hf", 0.2901, 0.045, 0.3537], ["Hf", 0.0595, 0.3759, 0.0888], ["N", 0.335, 0.3653, 0.5521], ["O", 0.7147, 0.786, 0.872], ["O", 0.8522, 0.1423, 0.9077], ["Hf", 0.2954, 0.7673, 0.5558], ["N", 0.9343, 0.343, 0.2229], ["O", 0.6985, 0.262, 0.0861], ["Hf", 0.8396, 0.6845, 0.2015], ["O", 0.149, 0.9457, 0.2731], ["O", 0.5918, 0.1826, 0.6337], ["Mg", 0.7606, 0.101, 0.0567], ["Hf", 0.0568, 0.8717, 0.412], ["O", 0.119, 0.4592, 0.4248], ["O", 0.8681, 0.1087, 0.2112], ["N", 0.3828, 0.4066, 0.8409], ["O", 0.9277, 0.8156, 0.2947], ["O", 0.6834, 0.9429, 0.437], ["Mg", 0.2869, 0.2331, 0.1398], ["Mg", 0.6941, 0.5763, 0.5857], ["Hf", 0.2625, 0.3382, 0.3816], ["O", 0.056, 0.5358, 0.695], ["Hf", 0.4565, 0.3053, 0.6907], ["O", 0.5969, 0.0283, 0.9666], ["O", 0.2531, 0.8462, 0.7103], ["N", 0.1825, 0.7188, 0.4148], ["O", 0.3902, 0.2203, 0.3076], ["Hf", 0.19, 0.6024, 0.2901], ["O", 0.1555, 0.2524, 0.0139], ["O", 0.5625, 0.6443, 0.7352], ["N", 0.3741, 0.882, 0.0417], ["Mg", 0.24, 0.2545, 0.8561], ["Hf", 0.3894, 0.7146, 0.0668], ["O", 0.3902, 0.0793, 0.5112], ["Mg", 0.1872, 0.4851, 0.5936], ["O", 0.7533, 0.7618, 0.6154], ["Hf", 0.0984, 0.6746, 0.9777], ["N", 0.3293, 0.6008, 0.6284], ["O", 0.4407, 0.9428, 0.2974], ["Hf", 0.9505, 0.1506, 0.7633], ["O", 0.8376, 0.3189, 0.7317], ["O", 0.9373, 0.7354, 0.0497], ["Hf", 0.5847, 0.819, 0.6866], ["N", 0.9957, 0.8294, 0.5919], ["O", 0.457, 0.937, 0.7585], ["O", 0.6502, 0.219, 0.4045], ["N", 0.2085, 0.7161, 0.1339], ["N", 0.3728, 0.1574, 0.7601], ["O", 0.0729, 0.2886, 0.7763], ["Hf", 0.1988, 0.913, 0.1028], ["N", 0.4541, 0.2089, 0.073], ["O", 0.5736, 0.6207, 0.441], ["O", 0.2837, 0.0646, 0.1527], ["O", 0.0863, 0.8894, 0.9545], ["O", 0.8189, 0.5638, 0.7663], ["Hf", 0.8295, 0.9497, 0.5805], ["Hf", 0.572, 0.2379, 0.2333], ["Hf", 0.4736, 0.0237, 0.1025], ["Hf", 0.5497, 0.8039, 0.3641], ["N", 0.596, 0.4181, 0.5978], ["O", 0.8408, 0.1257, 0.6179], ["Hf", 0.8631, 0.8639, 0.938], ["Mg", 0.5698, 0.0802, 0.4878], ["O", 0.1231, 0.0531, 0.7286], ["Hf", 0.9257, 0.6715, 0.6488], ["O", 0.665, 0.4403, 0.9372], ["Hf", 0.7968, 0.9585, 0.2807], ["O", 0.8959, 0.3825, 0.9748], ["O", 0.6258, 0.0642, 0.2103], ["O", 0.4768, 0.6986, 0.2289], ["Hf", 0.7679, 0.424, 0.1212], ["Mg", 0.7588, 0.2932, 0.8935], ["O", 0.698, 0.7974, 0.2547], ["Hf", 0.5137, 0.3471, 0.9798], ["N", 0.9206, 0.0136, 0.4238], ["O", 0.2157, 0.9476, 0.4967], ["O", 0.8133, 0.9352, 0.0844], ["O", 0.0066, 0.583, 0.2455], ["O", 0.9951, 0.735, 0.8209], ["O", 0.6677, 0.9735, 0.6813], ["Hf", 0.9554, 0.1847, 0.3423], ["O", 0.8687, 0.5648, 0.5174], ["O", 0.3587, 0.5005, 0.3472], ["O", 0.0759, 0.5076, 0.9593], ["Hf", 0.0802, 0.8827, 0.7579], ["Hf", 0.9231, 0.4649, 0.3715], ["Hf", 0.9654, 0.4323, 0.8069], ["N", 0.4699, 0.8164, 0.5354], ["N", 0.7675, 0.5312, 0.2755], ["O", 0.9049, 0.9613, 0.7765], ["Mg", 0.5741, 0.5528, 0.2759], ["O", 0.5663, 0.4137, 0.173], ["O", 0.2692, 0.6675, 0.9029], ["Hf", 0.6857, 0.6116, 0.8904]]}, "run_times": ["r²SCAN and HSE06 on the channel's crystal in our DFT code (4 atoms): 11 s on 16 vCPUs (Intel Xeon).", "melt, quench and vibrations of the glass with PET-MAD, 6 runs (105 atoms): 2,338 to 2,415 s each on 4 vCPUs (AMD EPYC).", "r²SCAN relaxation of the glass in our DFT code, 6 runs (105 atoms): 287 to 803 s each on 16 vCPUs (Intel Xeon).", "levels of the glass in our DFT code, once with HSE06 and twice with dielectric-dependent PBE0, 6 runs (105 atoms): 894 to 1,557 s each on 16 vCPUs (Intel Xeon).", "melt and quench of the insulator on the channel with PET-MAD, 10 runs (292 atoms): 609 to 1,694 s each on 16 vCPUs (AMD EPYC, Intel Xeon).", "r²SCAN relaxation of the stack in our DFT code, 10 runs (382 atoms): 491 to 1,454 s each on 16 vCPUs (Intel Xeon)."]}